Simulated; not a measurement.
{"material": "amorphous Sm₂O₃ on GaN", "family": "amorphous insulators on GaN and silicon carbide", "design": {"channel": "GaN", "host": "Sm", "guest": null, "share": 0.1, "nitrogen": 0}, "what": "one cell of amorphous Sm₂O₃", "formula": "Sm38O57", "method": "Quenched from the melt with the learned potential PET-MAD, which also gave the vibrations, and relaxed with its cell in r²SCAN (our DFT code). The gap with vibrations is from one snapshot, so its difference from the gap at rest is noisy. A gap is at Γ. It passes over one filled level for every 20 anions, and up to as many empty ones that are spread over fewer than ten atoms. The optical permittivity is from r²SCAN in VASP.", "check_against_measurements": {"summary": "Barriers for holes were compared with 18 photoemission values from three groups, mostly of simple oxides on GaN. A change of insulator within one group's values was 0.63 eV off, against 1.03 eV for predicting no change, but among the metal oxides alone it was hardly better than predicting no change. Barriers for electrons failed the same check (1.6 eV off, no better than no change), and oxynitrides, the interface's own dipole and the other properties are unchecked.", "properties": {"barrier for holes": {"bar": "missed, with an error in a change of 0.63 eV, where 0.5 was allowed and predicting no change gives 1.03", "least_change_taken_as_resolved": "0.65 eV"}}, "failed": {"barrier for electrons": "an error in a change of 1.63 eV, against a bar of 0.50 and 1.60 for predicting no change"}}, "known_limit": "Against 12 measured cases on GaN and SiC, ten of this method's conduction edges were within about 0.8 eV, as often high as low. MgO's was about 3 eV too low, and that of an oxide of Al and Ti 1.5 eV too high. So a change in the barrier for electrons between insulators was no better than predicting none. Where our DFT code holds a lanthanide's 4f shell in the core, it uses pslibrary's PAW files with an added f projector. That projector was set by agreement with VASP, so a repeat in VASP isn't wholly independent.", "caveats": ["The learned potential treated Sm as Y. DFT has Sm with its 4f shell in the core, so the edges leave out any 4f levels.", "By our own rule, a cell is partly crystallised if its cations' strongest Bragg peak is over half a perfect crystal's. Glassy ones have 0.15 to 0.4 of it, and some lie between.", "The hybrid's gaps of these glasses can miss those of real films by about 2 eV either way. Silica's is 9.9 eV against a measured 8.9 (Afanas'ev and Stesmans, 2000), and MgO's barriers on GaN are 2.3 eV for holes and 0.1 for electrons, against a measured 1.2 and 2.8 (Supardan and colleagues, 2019)."], "quench_ps": 13.8, "partly_crystallised": true, "density_g_cm3": 7.013, "optical_permittivity_zz": 3.966, "gap_ev": {"r2scan": 3.496, "hse06": 4.44, "dielectric_dependent_pbe0": 5.179, "dielectric_dependent_pbe0_with_vibrations": 4.968}, "cations": {"Sm": {"anions_around": 5.947, "median_bond_angstrom": 2.342}}, "largest_force_left_ev_angstrom": 0.041, "structure_from_learned_potential": {"lattice_angstrom": [[11.32, 0.0, 0.0], [0.0, 11.32, 0.0], [0.0, 0.0, 11.32]], "sites_fractional": [["O", 0.5034, 0.069, 0.6675], ["O", 0.8022, 0.3165, 0.1766], ["Sm", 0.1226, 0.142, 0.6724], ["Sm", 0.6474, 0.8094, 0.8905], ["Sm", 0.7723, 0.7394, 0.4569], ["O", 0.2144, 0.4512, 0.2751], ["Sm", 0.0198, 0.587, 0.5599], ["O", 0.387, 0.1268, 0.8767], ["Sm", 0.4848, 0.5281, 0.8967], ["Sm", 0.3772, 0.3467, 0.2418], ["Sm", 0.4947, 0.08, 0.0445], ["Sm", 0.7987, 0.9349, 0.143], ["O", 0.337, 0.7847, 0.6952], ["O", 0.8911, 0.068, 0.0309], ["Sm", 0.1975, 0.6953, 0.8118], ["Sm", 0.2678, 0.2589, 0.9479], ["Sm", 0.3753, 0.9642, 0.7778], ["O", 0.3915, 0.5566, 0.5275], ["O", 0.9919, 0.0267, 0.79], ["O", 0.466, 0.5175, 0.2863], ["O", 0.2333, 0.277, 0.5564], ["Sm", 0.2113, 0.8454, 0.5393], ["Sm", 0.903, 0.8421, 0.7152], ["O", 0.2829, 0.1933, 0.3351], ["O", 0.1474, 0.116, 0.0541], ["Sm", 0.5613, 0.4573, 0.4541], ["O", 0.7189, 0.7694, 0.0734], ["O", 0.9695, 0.5747, 0.1653], ["Sm", 0.9427, 0.0279, 0.4167], ["O", 0.006, 0.1779, 0.5311], ["O", 0.8657, 0.8775, 0.3081], ["Sm", 0.1211, 0.2989, 0.3993], ["Sm", 0.8142, 0.1171, 0.8473], ["Sm", 0.7103, 0.3475, 0.9994], ["Sm", 0.8583, 0.4805, 0.3094], ["O", 0.5625, 0.6712, 0.7869], ["Sm", 0.0277, 0.4225, 0.8365], ["O", 0.0563, 0.6021, 0.9283], ["O", 0.6016, 0.5023, 0.0451], ["Sm", 0.4048, 0.1712, 0.5051], ["Sm", 0.3173, 0.6362, 0.3455], ["Sm", 0.8992, 0.679, 0.0185], ["Sm", 0.6727, 0.0212, 0.5742], ["O", 0.2075, 0.713, 0.19], ["O", 0.7069, 0.5995, 0.3256], ["O", 0.782, 0.129, 0.4431], ["O", 0.0828, 0.7784, 0.6768], ["O", 0.3219, 0.6246, 0.9697], ["O", 0.1532, 0.6835, 0.4428], ["O", 0.2214, 0.8715, 0.914], ["O", 0.8512, 0.9191, 0.552], ["O", 0.1474, 0.2797, 0.7954], ["O", 0.6393, 0.4167, 0.8228], ["Sm", 0.6682, 0.2002, 0.3144], ["Sm", 0.3399, 0.8051, 0.0661], ["O", 0.8849, 0.303, 0.9253], ["O", 0.1163, 0.9315, 0.3715], ["Sm", 0.0376, 0.7571, 0.2882], ["O", 0.9285, 0.6452, 0.394], ["O", 0.6086, 0.8433, 0.4896], ["O", 0.642, 0.1772, 0.9394], ["O", 0.9799, 0.4169, 0.4504], ["Sm", 0.8475, 0.2947, 0.5583], ["O", 0.3741, 0.8059, 0.4394], ["O", 0.3669, 0.9784, 0.1748], ["O", 0.5463, 0.069, 0.4229], ["O", 0.7329, 0.19, 0.6864], ["O", 0.7334, 0.3671, 0.4239], ["O", 0.8129, 0.7041, 0.848], ["O", 0.2601, 0.0226, 0.621], ["O", 0.3838, 0.3807, 0.8297], ["O", 0.1165, 0.3672, 0.0273], ["O", 0.978, 0.8384, 0.0803], ["O", 0.0305, 0.1679, 0.2771], ["Sm", 0.5954, 0.6285, 0.1834], ["Sm", 0.9768, 0.2365, 0.096], ["O", 0.8978, 0.4424, 0.6899], ["O", 0.8609, 0.6811, 0.6177], ["O", 0.4824, 0.9003, 0.9458], ["Sm", 0.5429, 0.2423, 0.7675], ["O", 0.507, 0.2896, 0.3627], ["Sm", 0.1996, 0.0571, 0.2387], ["Sm", 0.0626, 0.9722, 0.9636], ["Sm", 0.4882, 0.7168, 0.5907], ["Sm", 0.4972, 0.9108, 0.3271], ["O", 0.1546, 0.5293, 0.7058], ["O", 0.7368, 0.9436, 0.7873], ["O", 0.4799, 0.3241, 0.6002], ["O", 0.4135, 0.2557, 0.0826], ["Sm", 0.7409, 0.5632, 0.723], ["O", 0.4621, 0.7554, 0.2099], ["O", 0.6429, 0.598, 0.5631], ["Sm", 0.1527, 0.543, 0.0993], ["Sm", 0.3087, 0.4208, 0.6522], ["O", 0.6346, 0.0354, 0.1868]]}, "structure_after_r2scan": {"lattice_angstrom": [[11.619, -0.328, 0.14], [-0.328, 11.551, 0.335], [0.14, 0.335, 11.709]], "sites_fractional": [["O", 0.5037, 0.0731, 0.668], ["O", 0.8038, 0.3125, 0.1788], ["Sm", 0.1241, 0.1416, 0.6697], ["Sm", 0.6433, 0.8066, 0.889], ["Sm", 0.7718, 0.7397, 0.4595], ["O", 0.2193, 0.4475, 0.266], ["Sm", 0.0175, 0.5852, 0.5611], ["O", 0.3867, 0.1285, 0.8771], ["Sm", 0.4824, 0.5225, 0.9073], ["Sm", 0.3857, 0.3495, 0.2341], ["Sm", 0.494, 0.079, 0.0429], ["Sm", 0.7943, 0.9328, 0.1448], ["O", 0.339, 0.7889, 0.6933], ["O", 0.8944, 0.0656, 0.0292], ["Sm", 0.1965, 0.6961, 0.8112], ["Sm", 0.2686, 0.2591, 0.9459], ["Sm", 0.3726, 0.9648, 0.7788], ["O", 0.3919, 0.5568, 0.5245], ["O", 0.9911, 0.0248, 0.793], ["O", 0.464, 0.519, 0.2916], ["O", 0.234, 0.2799, 0.5492], ["Sm", 0.2145, 0.8488, 0.5345], ["Sm", 0.9056, 0.8425, 0.7154], ["O", 0.285, 0.1955, 0.3337], ["O", 0.1477, 0.1155, 0.0552], ["Sm", 0.5626, 0.4599, 0.4536], ["O", 0.7186, 0.7716, 0.0685], ["O", 0.9711, 0.5767, 0.1672], ["Sm", 0.9421, 0.0292, 0.4147], ["O", 0.006, 0.1755, 0.5315], ["O", 0.8654, 0.8783, 0.3088], ["Sm", 0.1239, 0.3024, 0.3936], ["Sm", 0.8141, 0.118, 0.847], ["Sm", 0.7054, 0.3412, 0.0055], ["Sm", 0.8573, 0.4821, 0.3119], ["O", 0.5595, 0.6666, 0.7874], ["Sm", 0.0287, 0.4214, 0.8356], ["O", 0.0485, 0.5996, 0.9278], ["O", 0.6057, 0.5023, 0.0521], ["Sm", 0.4039, 0.171, 0.5067], ["Sm", 0.3184, 0.6381, 0.3445], ["Sm", 0.8953, 0.6754, 0.019], ["Sm", 0.6704, 0.0184, 0.578], ["O", 0.205, 0.711, 0.1903], ["O", 0.7033, 0.5968, 0.3279], ["O", 0.7838, 0.1299, 0.4455], ["O", 0.0853, 0.7808, 0.6769], ["O", 0.3188, 0.6209, 0.9778], ["O", 0.1521, 0.6864, 0.4398], ["O", 0.221, 0.8711, 0.9134], ["O", 0.8458, 0.9166, 0.5533], ["O", 0.152, 0.2825, 0.789], ["O", 0.6357, 0.4142, 0.8345], ["Sm", 0.6695, 0.2025, 0.3176], ["Sm", 0.3394, 0.8047, 0.0674], ["O", 0.8795, 0.3028, 0.9283], ["O", 0.1147, 0.9324, 0.3717], ["Sm", 0.039, 0.7591, 0.2856], ["O", 0.9242, 0.6438, 0.3961], ["O", 0.6091, 0.8441, 0.4863], ["O", 0.6462, 0.17, 0.938], ["O", 0.9841, 0.4188, 0.4468], ["Sm", 0.8509, 0.293, 0.5581], ["O", 0.3752, 0.8032, 0.4405], ["O", 0.3652, 0.9759, 0.1751], ["O", 0.5443, 0.0694, 0.4274], ["O", 0.7302, 0.1909, 0.6891], ["O", 0.7319, 0.3634, 0.4291], ["O", 0.8083, 0.7036, 0.8475], ["O", 0.2624, 0.0283, 0.6175], ["O", 0.3858, 0.383, 0.8249], ["O", 0.1163, 0.3658, 0.02], ["O", 0.9743, 0.8348, 0.0826], ["O", 0.0348, 0.1693, 0.2762], ["Sm", 0.5958, 0.6315, 0.184], ["Sm", 0.9742, 0.2343, 0.0972], ["O", 0.8983, 0.442, 0.6879], ["O", 0.8654, 0.6826, 0.6174], ["O", 0.4839, 0.9033, 0.9443], ["Sm", 0.5428, 0.2432, 0.7666], ["O", 0.5093, 0.2923, 0.3593], ["Sm", 0.2034, 0.0604, 0.2377], ["Sm", 0.065, 0.9723, 0.9639], ["Sm", 0.4858, 0.7146, 0.5917], ["Sm", 0.502, 0.9147, 0.3256], ["O", 0.1564, 0.5334, 0.7064], ["O", 0.7364, 0.9435, 0.7815], ["O", 0.477, 0.3254, 0.5999], ["O", 0.4248, 0.2628, 0.0727], ["Sm", 0.7407, 0.561, 0.7261], ["O", 0.4602, 0.7543, 0.213], ["O", 0.643, 0.5987, 0.5679], ["Sm", 0.1522, 0.542, 0.0983], ["Sm", 0.3037, 0.4189, 0.6535], ["O", 0.6335, 0.0337, 0.1907]]}, "run_times": ["r²SCAN and HSE06 on the channel's crystal in our DFT code (4 atoms): 11 s on 16 vCPUs (Intel Xeon).", "melt, quench and vibrations of the glass with PET-MAD, 6 runs (95 atoms): 1,280 to 1,773 s each on 4 vCPUs (AMD EPYC).", "r²SCAN relaxation of the glass in our DFT code, 6 runs (95 atoms): 160 to 521 s each on 16 vCPUs (AMD EPYC, Intel Xeon).", "levels of the glass in our DFT code, once with HSE06 and twice with dielectric-dependent PBE0, 6 runs (95 atoms): 225 to 435 s each on 16 vCPUs (AMD EPYC, Intel Xeon).", "melt and quench of the insulator on the channel with PET-MAD, 10 runs (277 atoms): 1,149 to 1,842 s each on 16 vCPUs (AMD EPYC).", "r²SCAN relaxation of the stack in our DFT code, 10 runs (367 atoms): 485 to 1,009 s each on 16 vCPUs (AMD EPYC, Intel Xeon)."]}